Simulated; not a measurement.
{"formula": "Ba4SrNb3O12", "space_group": "Im-3m", "property": "optical response and colour of a metal", "method": {"name": "r²SCAN", "program": "dft", "known_error": "In our tests on 21 metals, its reflectance near 633 nm missed the measured one by 4 percentage points in the median, but by 19 to 28 in copper, TiN and AuAl₂, and in an earlier test by 38 in VN."}, "notes": ["The spectrum is that of independent particles, without local fields or spin–orbit coupling. The free electrons' damping isn't calculated, but taken as 0.1 eV. The transitions between bands are smeared by 0.1 eV, and their lifetimes, which would smooth peaks and dips, are left out.", "A reflectance is a flat surface's at normal incidence, and the colour is that of its mirror reflection in daylight. They and ε are means over polarisations. The film is free-standing and has that mean ε, and the sunlight is AM1.5G. The sphere is far smaller than the wavelength, and a value for a range is a mean over photon energy.", "These are the figures of the magnetic order that is given, and can change much with that order. The plasma energy and colour can be far off if the moments are false.", "The lowest plasmon is taken as the first energy at which ε₁ rises through zero with an ε₂ under 2, or under 5 if that zero is sharp. The strongest peak of energy loss can lie far higher.", "The remaining notes are on the crystal's structure and ground state.", "Without a U, r²SCAN can turn an insulating oxide or halide with moments into a metal.", "r²SCAN can give a metal moments that are too large, or that the real one lacks, and can choose the wrong order."], "caution": "The crystal's structure or ground state is in some doubt; see the notes after the results.", "structure": {"cell": {"a": 8.433}, "sites": [["Ba", "8c", 0.25, 0.25, 0.25], ["Sr", "2a", 0, 0, 0], ["Nb", "6b", 0, 0.5, 0.5], ["O", "12d", 0.25, 0, 0.5], ["O", "12e", 0.2742, 0, 0]], "relaxed_in": "r²SCAN", "starting_structure": "a calculated one from the Alexandria database"}, "values": {"unscreened_plasma_energy_of_free_electrons_eV": 1.58, "lowest_plasmon_eV": 0.76, "interband_onset_eV": null, "width_of_clear_window_above_plasmon_eV": 0.37, "reflectance_percent": {"450 nm": 14, "550 nm": 13, "633 nm": 11, "650 nm": 10}, "permittivity_at_633_nm": {"ε1": 3.9, "ε2": 0.05}, "interband_ε2": {"0.5 eV": 0.1, "0.75 eV": 0.0, "1 eV": 0.2, "1.25 eV": 1.5, "1.5 eV": 1.0, "2 eV": 0.01, "3 eV": 0.02, "5 eV": 4.1}, "colour_CIELAB": {"L*": 42, "a*": -1, "b*": -5, "C*": 5}, "sunlight_absorbed_by_an_opaque_piece_percent": 86, "daylight_through_a_10_nm_film_percent": 95, "absorption_of_a_small_sphere_in_water_um2_per_um3": {"400 to 700 nm": 0.36, "700 to 1350 nm": 3.0}, "mean_interband_ε2_from_800_to_2500_nm": 0.59}, "ground_state": {"method": "r²SCAN", "program": "dft", "energy_above_hull_meV_per_atom": 66, "magnetic_order": "ferromagnetic"}, "notes_on_the_results": {"notes": ["With the transitions between bands, the lowest plasmon lies at 0.76 eV, where the mean ε₁ rises through zero and ε₂, with the free electrons' part, is 0.57.", "Up to 8 eV, the mean ε₂ of the transitions between bands has local peaks of 1.5 at 1.3 eV, 0.19 at 2.3 eV, 4.7 at 4.7 eV and 5.0 at 5.7 eV. It is already over 1 at 0.3 eV, the lowest energy that is looked at, so no onset is given. But it falls under 1 higher up. Counting only energies below 5 eV, it stays there longest from 1.51 eV, and that stretch ends at 3.95 eV. It stays under 1 from the plasmon up to 1.12 eV, which is a clear window of 0.37 eV.", "Between 0.5 and 5 eV, a small sphere of it in water absorbs with its most prominent peak at 0.60 eV, where its cross-section for each volume is 54 μm² per μm³ and ε is −3.3 + 1.1i. The sphere's plasmon needs ε₁ near −3.5 and a small ε₂.", "The remaining notes are on the crystal's structure and ground state.", "The ground state's Fermi level lies about 0.4 eV above a gap of about 2.9 eV, with 1 electron between them for every 20 atoms. A functional without exact exchange, or a high symmetry, can spread out a carrier that the real crystal traps."]}, "run_times": {"this_property": ["r²SCAN single point with independent-particle optics (20 atoms, 7×7×7 k-mesh, 214 bands, k·p interpolation between the k-points, spin-polarised): 51 s on 16 vCPUs (AMD EPYC)."]}}